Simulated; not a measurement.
{"formula": "MgCuSn", "space_group": "P-62m", "property": "Bader charges", "method": {"name": "r²SCAN, with Bader's analysis of the density", "program": "our DFT code", "known_error": "In our tests on over 100 crystals, our DFT code's and VASP's mean charges of an element differed by 0.01 e in the median, and by about 0.3 e at most, in perchlorates, where our DFT code's match a calculation with all the electrons."}, "notes": ["Sites are numbered by element in the order of the structure's list, and are given only where an element's atoms differ by 0.05 e or more.", "A Bader charge is not an oxidation state: in a salt it's usually smaller, and in an alloy it also counts how the atoms share the space.", "Our own script averages the atoms' charges, and gives any maximum of the density on a bond between two like atoms of a non-metal or metalloid to those atoms.", "Electrons between the atoms, as in an electride, count as an atom's unless the density has a maximum there.", "The values leave out spin–orbit coupling."], "values": {"mean_charges_e": {"Mg": 1.57, "Cu": -0.93, "Sn": -0.64}, "charges_of_unlike_sites_e": {"Cu1": -0.76, "Cu2": -1.01}, "mean_basin_volumes_Å3": {"Mg": 6.6, "Cu": 21.1, "Sn": 28.0}}, "structure": {"cell": {"a": 7.319, "c": 3.603}, "sites": [["Mg", "3f", 0.3838, 0, 0], ["Cu", "1a", 0, 0, 0], ["Cu", "2d", "1/3", "2/3", 0.5], ["Sn", "3g", 0.7194, 0, 0.5]], "relaxed_in": "r²SCAN", "starting_structure": "a calculated one from the Open Quantum Materials Database"}, "ground_state": {"method": "r²SCAN", "program": "our DFT code", "energy_above_hull_meV_per_atom": 110, "magnetic_order": "none"}, "notes_on_the_results": {"notes": ["The remaining notes are on the crystal's structure and ground state.", "The crystal lies 110 meV per atom above another structure of this formula, one from the Materials Project in space group F-43m."]}, "run_times": {"this_property": ["Our DFT code, r²SCAN single point with Bader charges (9 atoms, 686 k-points): 41 s on 4 vCPUs (Intel Xeon)."]}}